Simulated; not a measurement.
{"subject": "A step of wet etching: the Si–O bond of Si(OSiH₃)(CH₃)₂–OSiH₃, attacked in water by H₃O⁺ (hydrolysis), with 3 further water molecules", "context": "The cluster is a free molecule that stands for one site of a low-k organosilicate, with no lattice to hold it. The etchant is met in acid baths. Clusters and etchants are crossed systematically, so this needn't be a workable etch, and one step's rate isn't a film's etch rate.", "cluster_smiles": "C[Si:1](C)(O[SiH3])[O:2][SiH3]", "etchant_smiles": "[OH3+:3]", "numbered_atoms": "1 is the centre, 2 leaves it, and 3 or an atom like it attacks. Protons on N, O, S and halogens are free to move, so the names are of the starting forms.", "total_charge": 1, "method": {"search": "A learned potential (OrbMol-v2), with a correction for the solvent that we fitted to DFT, searched at random for the complexes, intermediates and saddles, with protons passing directly or by way of the other molecules. It kept only paths on which the named etchant breaks the named bond, though a water may bind the centre too, and which leave the cluster's other bonds whole. So an attack by another of the molecules, on another bond or on a capping group may be faster. Most of that search ran on a quicker network that we taught to copy the potential, which then refined the lowest. All structures are closed shells, so no path by way of radicals, or of the solid's own electrons and holes, was searched.", "structures_and_vibrations": "B3LYP-D4 in PySCF, in a C-PCM continuum of water with SMD's radii (but at least 2 Å for metals), then converged the lowest candidates, followed each saddle downhill to both its ends by relaxations in short steps, and gave the vibrations, by differences of its forces. Its basis is def2-SVP on H to F, and def2-TZVP on heavier atoms without the main groups' f functions, with diffuse functions on N, chalcogens and halogens. Every structure, vibration and energy here is from DFT or beyond. ", "energies": "Final energies are single points by PySCF, in the def2-TZVPD basis with density fitting, in SMD's continuum of water at 25 °C, with SMD18's radii for Br and I and at least 2 Å for each metal. Elements past Kr have def2's scalar-relativistic core potentials, and there is no other relativity, no spin–orbit coupling and no counterpoise correction. The second continuum is C-PCM, with 1.2 times the van der Waals radii (1.32 Å for H, and at least 2.4 Å for metals) and no surface tensions. The values in a vacuum are on the same structures. There most ions with two or more negative charges don't bind their last electrons, which only the basis holds in. CCSD(T) is a composite estimate of its basis limit in a vacuum, with ωB97M-V's solvation energy added: Hartree–Fock in quadruple zeta, MP2's correlation extrapolated from triple and quadruple zeta (both by PySCF), and Psi4's DLPNO-CCSD(T) less its local MP2 in triple zeta, with its normal cut-offs, but for a tight one on pairs and looser ones on triples. The bases are jun-cc-pV(n+d)Z for H, B to F and Al to Cl, cc-pwCVnZ for the d block, and aug-cc-pwCVnZ less its highest diffuse shell for the heavier p block, with core potentials from Cu on. The d block's outer cores and the heavier p block's d shells are correlated, and other cores are frozen. On 14 small reactions of ours, the local approximation was 0.014 eV (0.6% of their mean size) from canonical CCSD(T) on average, and at most 0.04 eV (3%), and bound every complex a little too weakly.", "charges_and_bond_orders": "Charges, Wiberg's bond orders (both in intrinsic atomic orbitals) and frontier levels are ωB97M-V's in SMD. Atoms are numbered by their lines in that point's own structure, and angles are in degrees.", "free_energies": "A free energy adds to each method's energy the zero-point and thermal terms of a rigid rotor and harmonic oscillator, with Grimme's free-rotor entropy for soft modes, at 1 mol/L. Each state is the lowest arrangement that was found for it, with no symmetry number or entropy of conformers, so values are for one bond. Changes of conformer and of hydrogen bonds, the moves of protons away from an intermediate's centre or within the reactants' and products' complexes, and a metal's uptake of water are all taken to be fast.", "barriers_and_rates": "The barrier is the largest rise in free energy along the path, from the separate reactants, their complex, or any intermediate that is reached before that rise's top. B3LYP-D4, with estimated thermal terms, judges which minima off the path are so reached. But where such a minimum seemed deep enough to raise the barrier, and its way in lay within about 30 kJ/mol of that top, ωB97M-V at 25 °C settles it for all methods. Every method's barrier is along the path that is lowest by ωB97M-V, which needn't be its own lowest. Rates are Eyring's, with no tunnelling or recrossing. The continuum is that of pure water at 25 °C at every temperature, which is a rough stand-in for a hot or concentrated bath, and its own entropy is counted in the energy. Bringing molecules together costs a gas's entropy here, so a barrier from the separate reactants probably grows too fast with temperature, by roughly 15 kJ/mol in 100 K, and these rates give no reliable activation energy."}, "known_errors": "These calculations missed their check against measurements, in every method. On 31 measured rates of molecules in water, ωB97M-V's barriers are 13 kJ/mol (17%) off on average, which is over a hundredfold in rate. It orders 49 of 53 clearly different pairs of molecules' rates rightly, but its differences are about as far off as the measured ones are large. Against 19 etch rates of Si, Ge and their compounds, each taken as one site's barrier, it's 27 kJ/mol (30%) off, and orders only 16 of 21 clear pairs rightly, so it doesn't predict selectivities. Its 22 activation energies are 30 kJ/mol (51%) too low on average. No molecule tested an oxidation, fluoride's attack on Si, or any bond of Si or Ge but Si–O, and nothing tested HfO₂, ZrO₂, a low-k film or any III–V compound but AlN. For Si–O bonds, ωB97M-V's barriers are 13 kJ/mol (19%) too high on average for four methylsiloxanes with H₃O⁺ and OH⁻, but 30 (30%) too low against six etch rates of silica. H₃O⁺ has to stay beside the bond, and one of its own few waters attacks, so its barrier is probably higher than in a bath. Water's own path also runs in such a bath, so a barrier above water's doesn't mean that this etchant slows the step. In our own tests, three new searches in place of the one, with an earlier and less thorough way of following them up, moved 102 barriers by 4 kJ/mol (6%) on average, 13 of them by over 10, and by at most 26. Converging and vibrating the structures again in a triple-zeta basis on every atom moved 21 smaller cases' barriers by 1.2 kJ/mol (1.4%) on average, and by at most 4. The forces leave out the grid's response. Adding it, on a finer grid, moved 34 structures' free energies by 0.3 kJ/mol on average (0.4% of a typical barrier), and by at most 3.", "separate_reactants": {"about": "The zero of every level is the cluster alone at 1 mol/L, and the etchant together with its waters at 1 mol/L, each in the continuum.", "cluster": {"centre": "Si2", "centre's_charge": 1.73, "centre's_neighbours": [{"atoms": "Si2–O6", "group": "O(Si), which leaves", "length_ang": 1.654, "bond_order": 0.71, "charge": -1.01, "hydrogen_bonds_accepted": 0}, {"atoms": "Si2–C1", "group": "CH₃", "length_ang": 1.85, "bond_order": 0.82, "charge": -0.93, "angle_from_the_leaving_atom": 108}, {"atoms": "Si2–C3", "group": "CH₃", "length_ang": 1.85, "bond_order": 0.82, "charge": -0.93, "angle_from_the_leaving_atom": 110}, {"atoms": "Si2–O4", "group": "O(Si)", "length_ang": 1.654, "bond_order": 0.71, "charge": -1.01, "hydrogen_bonds_accepted": 0, "angle_from_the_leaving_atom": 107}], "highest_filled_eV": -10.277, "lowest_empty_eV": 0.916}, "etchant_with_its_waters": {"molecules": "H₃O⁺ + 3 H₂O", "highest_filled_eV": -12.24, "imaginary_modes_counted_as_real_per_cm": ["30i"]}}, "mechanism": "associative: the centre takes a new group, and the bond breaks afterwards", "lowest_path_found": [{"point": "the reactants' complex", "molecules": "Si₃C₂H₁₂O₂ + H₃O⁺ + 3 H₂O", "free_energy_at_25_C_kJ_per_mol": {"ωB97M-V": 33.5, "PBE0-D3(BJ)": 27.3, "r²SCAN-D4": 30.6, "LC-ωPBE-D3(BJ)": 31.8, "ωB97M-V in C-PCM": 40.4}, "energy_without_thermal_terms_by_ωB97M-V_kJ_per_mol": -34.0, "centre": "Si2", "centre's_charge": 1.7, "centre's_neighbours": [{"atoms": "Si2–O6", "group": "O(Si), which leaves", "length_ang": 1.667, "bond_order": 0.7, "charge": -0.99, "hydrogen_bonds_accepted": 1}, {"atoms": "Si2–C1", "group": "CH₃", "length_ang": 1.844, "bond_order": 0.85, "charge": -0.91, "angle_from_the_leaving_atom": 108}, {"atoms": "Si2–C3", "group": "CH₃", "length_ang": 1.85, "bond_order": 0.83, "charge": -0.93, "angle_from_the_leaving_atom": 109}, {"atoms": "Si2–O4", "group": "O(Si)", "length_ang": 1.666, "bond_order": 0.7, "charge": -0.99, "hydrogen_bonds_accepted": 1, "angle_from_the_leaving_atom": 107}], "imaginary_modes_counted_as_real_per_cm": ["14i"]}, {"point": "saddle 1", "what": "Between the two ends of its descents, Si2–O11 forms and H26 moves from O8 to O6.", "unstable_mode_per_cm": "157i", "that_mode_mostly_changes": ["O8–H26", "Si2–O11", "O6–H26"], "free_energy_at_25_C_kJ_per_mol": {"ωB97M-V": 87.3, "PBE0-D3(BJ)": 90.5, "r²SCAN-D4": 90.4, "LC-ωPBE-D3(BJ)": 88.2, "ωB97M-V in C-PCM": 90.3}, "energy_without_thermal_terms_by_ωB97M-V_kJ_per_mol": 29.0, "centre": "Si2", "centre's_charge": 1.67, "centre's_neighbours": [{"atoms": "Si2–O6", "group": "OH(Si), which leaves", "length_ang": 1.83, "bond_order": 0.47, "charge": -0.87, "hydrogen_bonds_accepted": 0}, {"atoms": "Si2–C1", "group": "CH₃", "length_ang": 1.856, "bond_order": 0.84, "charge": -0.9, "angle_from_the_leaving_atom": 98}, {"atoms": "Si2–C3", "group": "CH₃", "length_ang": 1.855, "bond_order": 0.84, "charge": -0.9, "angle_from_the_leaving_atom": 98}, {"atoms": "Si2–O4", "group": "O(Si)", "length_ang": 1.649, "bond_order": 0.73, "charge": -0.99, "hydrogen_bonds_accepted": 0, "angle_from_the_leaving_atom": 90}, {"atoms": "Si2–O11", "group": "OH₂", "length_ang": 2.273, "bond_order": 0.22, "charge": -0.73, "hydrogen_bonds_accepted": 0, "angle_from_the_leaving_atom": 173}], "other_changing_bonds": [{"atoms": "O6–H26", "length_ang": 1.116, "bond_order": 0.51}, {"atoms": "O8–H26", "length_ang": 1.325, "bond_order": 0.32}]}, {"point": "intermediate 1", "what": "an adduct", "molecules": "Si₃C₂H₁₅O₃⁺ + 3 H₂O", "free_energy_at_25_C_kJ_per_mol": {"ωB97M-V": 79.7, "PBE0-D3(BJ)": 84.3, "r²SCAN-D4": 86.7, "LC-ωPBE-D3(BJ)": 81.3, "ωB97M-V in C-PCM": 80.8}, "energy_without_thermal_terms_by_ωB97M-V_kJ_per_mol": 19.5, "note": "It's the same molecule as intermediate 2, but for its conformer and any protons away from the centre, with a like group named as the one that leaves. So no saddle need be crossed between them.", "centre": "Si2", "centre's_charge": 1.66, "centre's_neighbours": [{"atoms": "Si2–O6", "group": "OH(Si), which leaves", "length_ang": 2.131, "bond_order": 0.26, "charge": -0.85, "hydrogen_bonds_accepted": 0}, {"atoms": "Si2–C1", "group": "CH₃", "length_ang": 1.858, "bond_order": 0.84, "charge": -0.9, "angle_from_the_leaving_atom": 86}, {"atoms": "Si2–C3", "group": "CH₃", "length_ang": 1.858, "bond_order": 0.84, "charge": -0.9, "angle_from_the_leaving_atom": 86}, {"atoms": "Si2–O4", "group": "O(Si)", "length_ang": 1.655, "bond_order": 0.71, "charge": -0.99, "hydrogen_bonds_accepted": 0, "angle_from_the_leaving_atom": 82}, {"atoms": "Si2–O11", "group": "OH₂", "length_ang": 1.856, "bond_order": 0.46, "charge": -0.71, "hydrogen_bonds_accepted": 0, "angle_from_the_leaving_atom": 177}]}, {"point": "saddle 2", "what": "Between the two ends of its descents, Si2–O6 breaks.", "unstable_mode_per_cm": "62i", "that_mode_mostly_changes": ["Si2–O6"], "free_energy_at_25_C_kJ_per_mol": {"ωB97M-V": 79.7, "PBE0-D3(BJ)": 83.9, "r²SCAN-D4": 85.9, "LC-ωPBE-D3(BJ)": 81.6, "ωB97M-V in C-PCM": 81.7}, "energy_without_thermal_terms_by_ωB97M-V_kJ_per_mol": 21.0, "note": "By ωB97M-V, with the thermal terms, it lies under a neighbouring minimum, and so is no barrier from that side.", "centre": "Si2", "centre's_charge": 1.67, "centre's_neighbours": [{"atoms": "Si2–O6", "group": "OH(Si), which leaves", "length_ang": 2.322, "bond_order": 0.18, "charge": -0.87, "hydrogen_bonds_accepted": 0}, {"atoms": "Si2–C1", "group": "CH₃", "length_ang": 1.854, "bond_order": 0.85, "charge": -0.9, "angle_from_the_leaving_atom": 83}, {"atoms": "Si2–C3", "group": "CH₃", "length_ang": 1.855, "bond_order": 0.85, "charge": -0.9, "angle_from_the_leaving_atom": 84}, {"atoms": "Si2–O4", "group": "O(Si)", "length_ang": 1.648, "bond_order": 0.72, "charge": -0.99, "hydrogen_bonds_accepted": 0, "angle_from_the_leaving_atom": 80}, {"atoms": "Si2–O10", "group": "OH₂", "length_ang": 1.813, "bond_order": 0.5, "charge": -0.71, "hydrogen_bonds_accepted": 0, "angle_from_the_leaving_atom": 178}], "other_imaginary_modes_counted_as_real_per_cm": ["36i", "21i"]}, {"point": "the products' complex", "molecules": "Si₂C₂H₁₀O₂ + SiH₄O + H₃O⁺ + 2 H₂O", "energy_without_thermal_terms_by_ωB97M-V_kJ_per_mol": -14.1, "centre": "Si2", "centre's_charge": 1.71, "centre's_neighbours": [{"atoms": "Si2–O6", "group": "OH(Si), which leaves", "length_ang": 3.644, "bond_order": 0, "charge": -0.87, "hydrogen_bonds_accepted": 1}, {"atoms": "Si2–C1", "group": "CH₃", "length_ang": 1.848, "bond_order": 0.83, "charge": -0.92}, {"atoms": "Si2–C3", "group": "CH₃", "length_ang": 1.848, "bond_order": 0.84, "charge": -0.92}, {"atoms": "Si2–O4", "group": "O(Si)", "length_ang": 1.672, "bond_order": 0.69, "charge": -1.0, "hydrogen_bonds_accepted": 1}, {"atoms": "Si2–O10", "group": "OH", "length_ang": 1.669, "bond_order": 0.73, "charge": -0.87, "hydrogen_bonds_accepted": 1}]}], "barrier": {"range_over_the_methods_kJ_per_mol": 3.2, "that_range_as_percent_of_ωB97M-V's_barrier": 4, "by_ωB97M-V_it_runs": "from the separate reactants to saddle 1", "its_parts_by_ωB97M-V_kJ_per_mol": {"energy_in_a_vacuum": 0.9, "the_continuum": 28.1, "zero_point_energy": 4.6, "thermal_enthalpy": -0.9, "minus_T_times_entropy": 54.6}, "the_same_rise_by_the_structures'_B3LYP-D4_kJ_per_mol": 96.5}, "rates": [{"celsius": 25, "barrier_by_ωB97M-V_kJ_per_mol": 87.3, "log10_of_the_rate_per_second_with_1_mol_per_L_of_etchant": {"ωB97M-V": -2.5, "PBE0-D3(BJ)": -3.1, "r²SCAN-D4": -3.0, "LC-ωPBE-D3(BJ)": -2.7, "ωB97M-V in C-PCM": -3.0}, "log10_of_the_dilute_rate_constant_from_the_separate_reactants_by_ωB97M-V_L_per_mol_s": -2.5}, {"celsius": 80, "barrier_by_ωB97M-V_kJ_per_mol": 97.2, "log10_of_the_rate_per_second_with_1_mol_per_L_of_etchant": {"ωB97M-V": -1.5, "PBE0-D3(BJ)": -2.0, "r²SCAN-D4": -2.0, "LC-ωPBE-D3(BJ)": -1.6, "ωB97M-V in C-PCM": -2.0}}, {"celsius": 160, "barrier_by_ωB97M-V_kJ_per_mol": 111.3, "log10_of_the_rate_per_second_with_1_mol_per_L_of_etchant": {"ωB97M-V": -0.5, "PBE0-D3(BJ)": -0.9, "r²SCAN-D4": -0.9, "LC-ωPBE-D3(BJ)": -0.6, "ωB97M-V in C-PCM": -0.8}}], "another_path": {"mechanism": "associative: the centre takes a new group, and the bond breaks afterwards", "points": ["the reactants' complex", {"point": "saddle 3", "what": "Between the two ends of its descents, Si2–O11 forms and H27 moves from O9 to O4.", "unstable_mode_per_cm": "182i", "that_mode_mostly_changes": ["O9–H27", "O4–H27", "Si2–O11"], "free_energy_at_25_C_kJ_per_mol": {"ωB97M-V": 91.1, "PBE0-D3(BJ)": 94.1, "r²SCAN-D4": 93.9, "LC-ωPBE-D3(BJ)": 91.9, "ωB97M-V in C-PCM": 94.4}, "energy_without_thermal_terms_by_ωB97M-V_kJ_per_mol": 28.9, "centre": "Si2", "centre's_charge": 1.67, "centre's_neighbours": [{"atoms": "Si2–O6", "group": "O(Si), which leaves", "length_ang": 1.65, "bond_order": 0.73, "charge": -0.99, "hydrogen_bonds_accepted": 0}, {"atoms": "Si2–C1", "group": "CH₃", "length_ang": 1.856, "bond_order": 0.84, "charge": -0.9, "angle_from_the_leaving_atom": 118}, {"atoms": "Si2–C3", "group": "CH₃", "length_ang": 1.856, "bond_order": 0.84, "charge": -0.9, "angle_from_the_leaving_atom": 118}, {"atoms": "Si2–O4", "group": "OH(Si)", "length_ang": 1.828, "bond_order": 0.47, "charge": -0.87, "hydrogen_bonds_accepted": 0, "angle_from_the_leaving_atom": 90}, {"atoms": "Si2–O11", "group": "OH₂", "length_ang": 2.27, "bond_order": 0.22, "charge": -0.73, "hydrogen_bonds_accepted": 0, "angle_from_the_leaving_atom": 82}], "other_changing_bonds": [{"atoms": "O4–H27", "length_ang": 1.123, "bond_order": 0.5}, {"atoms": "O9–H27", "length_ang": 1.313, "bond_order": 0.33}], "other_imaginary_modes_counted_as_real_per_cm": ["30i"]}, {"point": "intermediate 2", "what": "an adduct", "molecules": "Si₃C₂H₁₅O₃⁺ + 3 H₂O", "free_energy_at_25_C_kJ_per_mol": {"ωB97M-V": 81.2, "PBE0-D3(BJ)": 86.3, "r²SCAN-D4": 87.7, "LC-ωPBE-D3(BJ)": 82.8, "ωB97M-V in C-PCM": 81.3}, "energy_without_thermal_terms_by_ωB97M-V_kJ_per_mol": 20.2, "note": "It's the same molecule as intermediate 1, but for its conformer and any protons away from the centre, with a like group named as the one that leaves. So no saddle need be crossed between them.", "centre": "Si2", "centre's_charge": 1.66, "centre's_neighbours": [{"atoms": "Si2–O6", "group": "O(Si), which leaves", "length_ang": 1.66, "bond_order": 0.71, "charge": -1.0, "hydrogen_bonds_accepted": 0}, {"atoms": "Si2–C1", "group": "CH₃", "length_ang": 1.859, "bond_order": 0.84, "charge": -0.9, "angle_from_the_leaving_atom": 119}, {"atoms": "Si2–C3", "group": "CH₃", "length_ang": 1.86, "bond_order": 0.84, "charge": -0.9, "angle_from_the_leaving_atom": 117}, {"atoms": "Si2–O4", "group": "OH(Si)", "length_ang": 2.046, "bond_order": 0.3, "charge": -0.84, "hydrogen_bonds_accepted": 0, "angle_from_the_leaving_atom": 83}, {"atoms": "Si2–O11", "group": "OH₂", "length_ang": 1.896, "bond_order": 0.42, "charge": -0.71, "hydrogen_bonds_accepted": 0, "angle_from_the_leaving_atom": 90}]}, "intermediate 1", "saddle 2", "the products' complex"], "barrier_at_25_C_kJ_per_mol": {"ωB97M-V": 91.1, "PBE0-D3(BJ)": 94.1, "r²SCAN-D4": 93.9, "LC-ωPBE-D3(BJ)": 91.9, "ωB97M-V in C-PCM": 94.4}}, "net_reaction": {"about": "That bond's reaction with the neutral reagent, between separate molecules in the continuum with no explicit water, each at 1 mol/L but for water, which is pure. Against eight measured equilibria, ωB97M-V's net reactions are 28 kJ/mol (109%) too favourable for the four in which HF replaces a borate's OH, and 6 (47%) off on average for the rest.", "smiles": "C[Si](C)(O[SiH3])O[SiH3] + O >> C[Si](C)(O)O[SiH3] + O[SiH3]", "free_energy_at_25_C_kJ_per_mol": {"ωB97M-V": 7.5, "PBE0-D3(BJ)": 8.8, "r²SCAN-D4": 7.0, "LC-ωPBE-D3(BJ)": 10.7, "CCSD(T)": 9.5, "ωB97M-V in C-PCM": 7.9}, "energy_without_thermal_terms_by_ωB97M-V_kJ_per_mol": 20.8}, "other_saddles_or_held_points": {"about": "These are the structures' own B3LYP-D4 energies, with no thermal terms, above the reactants' complex. None is on the paths above.", "list": [{"between": ["the reactants' complex", "the products' complex"], "is_a_saddle": true, "energy_kJ_per_mol": 87.2, "changing_bonds_ang": ["Si–O 1.83", "Si–O 2.44", "O–H 1.08", "O–H 1.40"]}]}, "starts_in_the_search": 10187, "series": ["Si–OSiH₃, with OSiH₃ or CH₃ on the centre, in which what changes is the number of CH₃ groups on the centre", "Si(OSiH₃)(CH₃)₂–OSiH₃ with each etchant"], "structures_ang": {"the separate cluster": ["C -1.572 1.628 0.412", "Si -0.654 0.031 0.231", "C -1.641 -1.465 0.690", "O -0.152 -0.156 -1.334", "Si 0.835 0.438 -2.504", "O 0.704 0.120 1.170", "Si 2.152 -0.590 1.481", "H -1.893 1.777 1.455", "H -0.937 2.481 0.121", "H -2.470 1.632 -0.228", "H -1.970 -1.404 1.740", "H -1.042 -2.383 0.568", "H -2.537 -1.551 0.054", "H 1.869 1.322 -1.912", "H 0.035 1.211 -3.486", "H 1.493 -0.697 -3.194", "H 2.874 -0.858 0.212", "H 1.954 -1.871 2.204", "H 2.950 0.334 2.321"], "the reactants' complex": ["C -0.817 2.186 -1.164", "Si -0.432 1.385 0.452", "C -0.654 2.469 1.934", "O -1.394 0.033 0.600", "Si -1.924 -1.029 1.757", "O 1.145 0.846 0.397", "Si 2.281 0.294 1.474", "O -1.845 -1.071 -1.987", "O 1.341 -2.965 -0.089", "O 0.603 -1.791 -2.269", "O 1.990 0.361 -2.238", "H -0.162 3.058 -1.323", "H -1.863 2.534 -1.177", "H -0.675 1.488 -2.003", "H -0.011 3.361 1.852", "H -1.701 2.806 2.014", "H -0.393 1.943 2.867", "H -0.935 -2.125 1.904", "H -2.088 -0.332 3.053", "H -3.216 -1.583 1.296", "H 2.826 1.432 2.251", "H 1.660 -0.683 2.399", "H 3.358 -0.347 0.690", "H -2.460 -1.819 -1.927", "H 1.752 0.691 -1.344", "H -1.846 -0.657 -1.098", "H 1.464 -3.923 -0.193", "H 0.692 -2.872 0.628", "H 0.875 -2.273 -1.412", "H -0.387 -1.531 -2.177", "H 1.664 1.035 -2.855", "H 1.153 -0.922 -2.313"], "saddle 1": ["C -0.172 1.330 1.491", "Si -0.153 0.153 0.057", "C 0.218 -1.648 0.304", "O -0.918 0.592 -1.336", "Si -2.298 1.225 -1.970", "O 1.457 0.651 -0.656", "Si 1.695 1.384 -2.164", "O 3.391 0.274 0.783", "O -3.236 -2.473 -0.640", "O 2.470 -0.754 3.059", "O -2.274 -0.341 0.709", "H 0.848 1.654 1.742", "H -0.624 0.876 2.386", "H -0.760 2.226 1.231", "H -0.137 -1.990 1.288", "H -0.296 -2.247 -0.466", "H 1.296 -1.848 0.229", "H -1.943 1.810 -3.284", "H -3.315 0.166 -2.165", "H -2.843 2.285 -1.088", "H 0.947 2.655 -2.230", "H 3.151 1.638 -2.216", "H 1.293 0.464 -3.246", "H 3.989 -0.385 0.393", "H -2.364 -0.522 1.657", "H 2.351 0.470 -0.014", "H -2.484 -3.015 -0.929", "H -3.625 -2.138 -1.464", "H 2.315 -0.071 3.730", "H 3.067 -0.119 1.647", "H -2.645 -1.141 0.248", "H 1.600 -1.160 2.915"], "intermediate 1": ["C 0.345 2.016 -0.053", "Si -0.002 0.229 0.320", "C 0.166 -0.526 2.010", "O -0.044 -0.820 -0.959", "Si -0.937 -1.514 -2.148", "O 2.097 -0.080 0.118", "Si 2.795 -1.102 -1.008", "O -3.329 -1.575 1.122", "O 3.601 1.107 1.904", "O -3.110 1.753 -1.439", "O -1.842 0.449 0.428", "H 1.093 2.408 0.654", "H 0.770 2.108 -1.065", "H -0.555 2.644 0.008", "H 0.566 -1.549 1.924", "H -0.789 -0.566 2.554", "H 0.883 0.057 2.610", "H -1.562 -0.470 -2.999", "H -0.029 -2.348 -2.967", "H -2.003 -2.366 -1.565", "H 2.332 -2.492 -0.810", "H 2.488 -0.643 -2.379", "H 4.259 -1.030 -0.777", "H -3.177 -2.318 0.515", "H 2.684 0.388 0.790", "H -3.096 -1.919 2.000", "H 3.819 2.023 1.667", "H 3.100 1.179 2.733", "H -3.091 2.715 -1.310", "H -2.686 1.607 -2.300", "H -2.417 -0.335 0.708", "H -2.330 0.971 -0.289"], "saddle 2": ["C -1.944 0.545 0.396", "Si -0.200 -0.084 0.363", "C 0.292 -1.739 1.040", "O 0.761 0.511 -0.836", "Si 1.922 1.586 -1.272", "O -0.967 -1.340 -1.433", "Si -0.311 -1.232 -2.955", "O -2.770 -3.184 -0.814", "O 2.850 0.545 2.555", "O 0.437 0.929 1.726", "O -0.046 3.463 1.748", "H -2.180 1.051 -0.553", "H -2.647 -0.295 0.509", "H -2.110 1.251 1.222", "H -0.592 -2.390 1.126", "H 1.002 -2.230 0.358", "H 0.758 -1.654 2.033", "H 1.453 2.974 -1.032", "H 3.160 1.351 -0.488", "H 2.201 1.395 -2.713", "H -0.497 0.133 -3.495", "H -1.023 -2.203 -3.823", "H 1.131 -1.567 -2.932", "H -3.677 -2.839 -0.825", "H -1.659 -2.030 -1.225", "H -2.619 -3.449 0.108", "H 3.467 0.676 1.815", "H 2.994 -0.372 2.840", "H 0.235 1.928 1.746", "H 1.386 0.771 2.066", "H -0.993 3.651 1.860", "H 0.185 3.848 0.887"], "the products' complex": ["C 0.145 -3.120 -0.504", "Si 0.621 -1.343 -0.680", "C 1.995 -0.982 -1.861", "O 1.030 -0.777 0.839", "Si 2.219 0.124 1.560", "O -0.504 2.121 -0.554", "Si 0.416 3.207 -1.417", "O -1.223 2.057 1.893", "O -1.423 -0.372 2.251", "O -0.696 -0.445 -1.175", "O -3.006 -1.122 0.138", "H -0.180 -3.535 -1.472", "H -0.682 -3.232 0.216", "H 0.999 -3.714 -0.142", "H 2.930 -1.465 -1.533", "H 2.175 0.103 -1.937", "H 1.748 -1.360 -2.866", "H 1.753 0.447 2.928", "H 3.476 -0.659 1.624", "H 2.455 1.372 0.798", "H 1.735 2.620 -1.747", "H 0.574 4.389 -0.542", "H -0.277 3.589 -2.672", "H -3.286 -2.048 0.064", "H -2.083 2.500 2.003", "H -0.595 1.171 -0.861", "H -1.350 0.989 2.082", "H -0.560 -0.684 1.905", "H -0.944 2.152 0.909", "H -1.574 -0.697 -0.793", "H -3.802 -0.596 -0.041", "H -2.085 -0.692 1.588"], "saddle 3": ["C -1.608 0.088 1.224", "Si -0.177 -0.146 0.065", "C 0.199 1.104 -1.253", "O 1.172 0.296 1.217", "Si 2.381 -0.749 1.776", "O 0.452 -1.662 -0.109", "Si 0.074 -3.251 -0.311", "O -0.663 -1.369 -3.794", "O 1.144 2.585 2.051", "O -1.088 3.700 1.127", "O -1.747 -0.966 -1.354", "H -1.956 -0.890 1.593", "H -2.455 0.578 0.719", "H -1.318 0.697 2.092", "H 0.814 1.925 -0.856", "H -0.723 1.527 -1.677", "H 0.759 0.624 -2.072", "H 3.164 0.078 2.720", "H 1.772 -1.895 2.479", "H 3.231 -1.193 0.654", "H -0.103 -3.564 -1.748", "H -1.161 -3.596 0.432", "H 1.210 -4.038 0.224", "H -1.391 -1.096 -2.274", "H -0.271 -2.257 -3.786", "H 0.097 -0.771 -3.882", "H 1.176 1.353 1.595", "H 0.321 3.036 1.696", "H -1.733 3.004 0.923", "H -0.947 4.158 0.283", "H -2.524 -0.394 -1.453", "H 1.900 3.085 1.700"], "intermediate 2": ["C -1.199 0.246 1.554", "Si -0.087 0.050 0.078", "C 0.467 1.501 -0.945", "O 1.521 0.361 1.305", "Si 2.714 -0.776 1.636", "O 0.659 -1.408 -0.193", "Si 0.318 -2.999 -0.442", "O -3.683 0.993 -1.092", "O 1.648 2.676 2.477", "O -0.775 -0.810 -3.570", "O -1.501 -0.469 -1.072", "H -1.063 -0.615 2.228", "H -2.263 0.306 1.283", "H -0.929 1.151 2.120", "H 0.773 2.340 -0.302", "H -0.322 1.850 -1.627", "H 1.342 1.210 -1.549", "H 3.610 -0.129 2.623", "H 2.113 -1.989 2.228", "H 3.472 -1.105 0.411", "H -0.084 -3.231 -1.850", "H -0.772 -3.444 0.460", "H 1.551 -3.766 -0.150", "H -1.241 -0.606 -2.037", "H -4.001 1.147 -0.187", "H -3.519 1.881 -1.450", "H 1.566 1.263 1.765", "H 0.866 2.821 3.035", "H -0.424 -1.707 -3.696", "H -0.033 -0.222 -3.786", "H -2.332 0.102 -1.068", "H 1.609 3.381 1.811"]}, "run_times": ["search by a learned potential (OrbMol-v2) plus a model of solvation (32 atoms): 849 s on 32 vCPUs (AMD EPYC).", "convergence of saddles, with the descents to their ends, by B3LYP-D4 in C-PCM water, in PySCF, 4 runs (32 atoms): 920 to 1,050 s each on 8 vCPUs (AMD EPYC).", "relaxation of the lowest candidates by B3LYP-D4 in C-PCM water, in PySCF, 6 runs (19 to 32 atoms): 114 to 625 s each on 8 vCPUs (AMD EPYC, Intel Xeon).", "vibrations by B3LYP-D4 in C-PCM water, in PySCF, 7 runs (32 atoms): 657 to 902 s each on 32 vCPUs (AMD EPYC).", "def2-TZVPD single points in PySCF, in four functionals in SMD water, and in ωB97M-V also in C-PCM and a vacuum, 9 runs (32 atoms): 514 to 648 s each on 8 vCPUs (AMD EPYC, Intel Xeon).", "search by a learned potential (OrbMol-v2) plus a model of solvation, 4 runs (13 to 19 atoms): 116 to 310 s each on 16 vCPUs (AMD EPYC, Intel Xeon).", "vibrations by B3LYP-D4 in C-PCM water, in PySCF, 2 runs (16 to 19 atoms): 156 to 232 s each on 16 vCPUs (AMD EPYC, Intel Xeon).", "relaxation of the lowest candidates by B3LYP-D4 in C-PCM water, in PySCF, 4 runs (3 to 16 atoms): 17 to 162 s each on 4 vCPUs (AMD EPYC).", "vibrations by B3LYP-D4 in C-PCM water, in PySCF, 3 runs (3 to 13 atoms): 7 to 149 s each on 4 vCPUs (AMD EPYC, Intel Xeon).", "search by a learned potential (OrbMol-v2) plus a model of solvation, 2 runs (3 to 6 atoms): 10 to 18 s each on 4 vCPUs (AMD EPYC).", "def2-TZVPD single points in PySCF, in four functionals in SMD water, and in ωB97M-V also in C-PCM and a vacuum, 5 runs (3 to 19 atoms): 18 to 334 s each on 4 vCPUs (AMD EPYC)."]}